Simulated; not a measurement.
{"formula": "Li7RhO6", "space_group": "R3", "property": "relaxed structure and formation energy", "method": {"name": "r²SCAN", "program": "dft", "known_error": "On oxides and halides in our tests, it missed measured formation enthalpies by 0.07 eV per atom and volumes by 1% on average. Its competing phases and elements may have used any of our builds. Put on one zero, their energies agreed within 0.13 meV per atom in nine of ten, but about one magnetic run in fifty ended in another state."}, "notes": ["A learned potential took the relaxation's first steps, and DFT finished it. No distortion of lower symmetry was looked for, except any that an order of spins or orbitals brings, so the crystal may be unstable against one.", "The hull is built from a list of measured and predicted phases of these elements, in the same method. Most of those were relaxed by a learned potential and then loosely by DFT, which in a few left the potential's cell as it was.", "In our tests the cohesive energies of 22 transition metals missed by 0.4 eV per atom on average, and a compound carries its elements' errors in proportion.", "The states at the Fermi level are averaged over about 0.1 eV.", "A label such as Li1 counts that element's sites, in the structure's order.", "The formation energy is relative to bcc Li, fcc Rh and O₂ molecules.", "Our list of phases has no other structure of this formula, so none was compared.", "Without a U, r²SCAN can turn an insulating oxide or halide with moments into a metal.", "The calculation leaves out spin–orbit coupling, which is strong on Rh, and can change or remove the moments, and with them the order and any gap.", "r²SCAN can give a metal moments that are too large, or that the real one lacks, and can choose the wrong order."], "caution": "Some of these results are doubtful; see the notes after them.", "values": {"formation_energy_eV_per_atom": -1.729, "energy_above_hull_meV_per_atom": 42, "cohesive_energy_eV_per_atom": 4.12, "band_gap_eV": 0.0, "states_at_fermi_level_per_eV_per_atom": 0.27, "unenhanced_sommerfeld_coefficient_mJ_per_K2_per_mol_of_atoms": 0.64, "density_g_per_cm3": 3.33, "volume_Å3_per_atom": 8.8, "magnetic_order": "ferromagnetic", "kind_of_order_is_decided_in_this_method": true, "net_moment_μB_per_formula_unit": 2.0, "dimensions_of_bonding": 3, "is_polar": true, "nearest_neighbours_Å": {"Li–O": 1.86, "Rh–O": 1.96}, "neighbours": {"Li1": "6 O (3 at 2.05 and 3 at 2.34 Å) [LiO₆ octahedron, uneven bonds, angles 76 to 100°]", "Li2": "5 O (4 at 1.90 to 2.01 and 1 at 2.73 Å), 6 Li at 2.40 to 2.67 Å and 1 Rh at 2.56 Å", "Li3": "5 O (4 at 1.86 to 2.01 and 1 at 2.73 Å), 4 Li (1 at 2.41, 2 at 2.46 and 1 at 2.53 Å) and 1 Rh at 2.60 Å", "Rh": "6 O (3 at 1.96 and 3 at 2.00 Å) [RhO₆ octahedron, angles 86 to 94°]", "O1": "6 Li (4 at 1.86 to 2.01, 1 at 2.34 and 1 at 2.73 Å) and 1 Rh at 1.96 Å", "O2": "6 Li (5 at 1.90 to 2.05 and 1 at 2.73 Å) and 1 Rh at 2.00 Å"}, "lowest_mixture_of_other_formulas": [{"formula": "Li3RhO4", "space_group": "C2/m", "share_of_atoms": 0.571, "formation_energy_eV_per_atom": -1.613, "structure_is_from": "OQMD"}, {"formula": "Li2O", "space_group": "Fm-3m", "share_of_atoms": 0.429, "formation_energy_eV_per_atom": -1.982, "structure_is_from": "the Materials Project"}], "energy_above_that_mixture_meV_per_atom": 42}, "structure": {"cell": {"a": 5.51, "c": 14.059}, "sites": [["Li", "3a", 0, 0, 0], ["Li", "9b", 0.0099, 0.7251, 0.5689], ["Li", "9b", 0.0112, 0.3859, 0.4552], ["Rh", "3a", 0, 0, 0.3456], ["O", "9b", 0.046, 0.6729, 0.0931], ["O", "9b", 0.0527, 0.3515, 0.9312]], "relaxed_in": "r²SCAN", "before_relaxation": {"source": "a calculated one from the Alexandria database", "space_group": "R3", "cell": {"a": 5.612, "c": 14.278}, "sites": [["Li", "3a", 0, 0, 0], ["Li", "9b", 0.0092, 0.7249, 0.5692], ["Li", "9b", 0.0114, 0.3855, 0.4546], ["Rh", "3a", 0, 0, 0.3455], ["O", "9b", 0.046, 0.6734, 0.0932], ["O", "9b", 0.0521, 0.3505, 0.9313]]}}, "notes_on_the_results": {"notes": ["Through its 6 O, Li1 shares faces with 6 Li, edges with 3 Rh, and corners with 12 Li (Li–O–Li 114 to 152°). Through their 5 O, Li2 and Li3 each share faces with 1 Li and 1 Rh, edges with 6 Li, and corners with 10 Li (Li–O–Li 89 to 169°) and 2 Rh. Through its 6 O, Rh shares faces with 6 Li, edges with 3 Li, and corners with 12 Li.", "The relaxed crystal is itself among the listed phases, one from Alexandria.", "The Rh ions lie on a symmetry axis and, by a rough count from the net moment, may have their d level partly filled. Uniform strains that split it led to no clearly lower state, but no run started from a Jahn–Teller distortion that alternates from ion to ion. So r²SCAN could have missed a gap that needs such a distortion, or an order of the orbitals or charges.", "Its Fermi level lies about 0.5 eV below a gap of about 2.0 eV, with 2 holes between them for every 14 atoms."]}, "run_times": {"relaxation_and_ground_state": ["The learned potential PET-MAD, first guess at the structure, which DFT may not use (14 atoms): 12 s on 4 vCPUs (AMD EPYC).", "r²SCAN single point, 3 runs (14 atoms): from 10 s (4×4×4 k-mesh, spin-polarised) to 12 s (7×7×7 k-mesh, light settings) on 4 vCPUs (Intel Xeon), summing to 32 s.", "r²SCAN single point, 14 runs (spin-polarised): from 5 s (14 atoms, 8×8×8 k-mesh, light settings) to 54 s (28 atoms, 392 k-points) on 16 vCPUs, summing to 4.1 min.", "r²SCAN relaxation, 3 runs (spin-polarised): from 19 s (14 atoms, 7×7×7 k-mesh, 6 steps) to 3.4 min (28 atoms, 160 k-points, 9 steps) on 16 vCPUs (Intel Xeon), summing to 5.1 min.", "r²SCAN single point with band energies, 2 runs (14 atoms, 784 k-points, spin-polarised): 16 s (bands at 294 k-points) and 23 s (bands at 7 k-points) on 16 vCPUs.", "Together these used 2.7 vCPU-hours."]}}